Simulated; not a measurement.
{"formula": "Li2BeCl4", "space_group": "Pnma", "property": "lattice thermal conductivity", "of": {"temperature_K": 600}, "method": {"name": "the phonons' Boltzmann equation with three-phonon, four-phonon and isotope scattering, and wave-like tunnelling between branches, on forces from r²SCAN", "program": "The DFT code, phono3py 4.13 and FourPhonon 1.3, with our own scripts for the force constants", "known_error": "In our tests near 300 K, some in PBEsol, crystals that were too anharmonic for this method or had imaginary modes came out at 0.3 to 4 times the measured value."}, "notes": ["The crystal is taken as perfectly ordered, and any mixing of its elements on one kind of site, as in a solid solution, would usually lower the conductivity, and greatly if their masses differ widely.", "An element's sites are numbered in the order in which the structure lists them.", "Wavevectors q are in the reciprocal axes of the conventional cell.", "The remaining notes are on the crystal's structure and ground state.", "The gap of a halide in r²SCAN is typically 25 to 35% too narrow, by our tests."], "caution": "Some of these results are doubtful; see the notes after them.", "values": {"conductivity_W_per_m_K": null}, "structure": {"cell": {"a": 12.469, "b": 7.301, "c": 5.792}, "sites": [["Li", "4a", 0, 0, 0], ["Li", "4c", 0.2317, 0.25, 0.4904], ["Be", "4c", 0.4114, 0.25, 0.8967], ["Cl", "4c", 0.0633, 0.25, 0.7389], ["Cl", "4c", 0.4096, 0.25, 0.2426], ["Cl", "8d", 0.1633, 0.5269, 0.2571]], "relaxed_in": "r²SCAN", "starting_structure": "a calculated one from the Materials Cloud three-dimensional crystals database, as copied in the data set Massive Atomic Diversity"}, "ground_state": {"method": "r²SCAN", "program": "dft", "energy_above_hull_meV_per_atom": 0, "magnetic_order": "none"}, "notes_on_the_results": {"notes": ["The conductivity isn't settled, since in displacements as large as thermal motion's at 600 K the cubic forces are 30.4% of the harmonic ones, and we trust force constants of the lattice at rest only up to 30%. The fitted force constants give no imaginary phonon.", "Its phonons' widths are on average 36.9% of their frequencies, counting none as over 100%, where we trust this perturbation theory only up to 8%. Without four-phonon scattering, whose calculated rates are unsure once they are so high, the mean width would be 15.4%. The solution itself came to 0.67 W/(m K), as a mean over directions. That and the figures below may be far off, and count as no values. In our tests, crystals that were too anharmonic mostly came out at 0.4 to 0.9 times their measured conductivities, but CuI at 4 times. The force constants were fitted to the forces in 50 randomly displaced supercells, with Born charges found by perturbation theory with r²SCAN.", "By direction, the solution came to 0.54 W/(m K) along a, 0.63 along b and 0.83 along c.", "The heat capacity is 2.12 MJ/(m³ K). In displacements as large as classical thermal motion's, the cubic forces are 30% of the harmonic ones. The strongest bonds set that figure, which says little of a loosely held atom. Over all the modes, most of which carry little heat, the phonons' widths are on average 36.9% of their frequencies, and would be 15.4% without four-phonon scattering. Four-phonon collisions make 24% of the scattering of those that carry the heat.", "Half of the heat is carried by phonons below 55 cm⁻¹, and nine tenths below 330, in a spectrum that reaches 640 and whose widest gap runs from 368 to 498. Half is carried by free paths of over 2.1 nm, in modes that hold 1.0% of the heat capacity. Half is carried by phonons that are faster than 2.6 km/s, and half by those that live longer than 0.71 ps. These medians follow whichever modes still carry the heat, so more scattering can raise them.", "By frequency, in steps of 100 cm⁻¹ from zero, the shares of the heat are 79, 9, 1, 1, 0 and 6%, with 4% above 600. By branch, counted from the lowest at each wavevector, the first 6 carry 16, 24, 16, 8, 8 and 2%, and the other 78 together 27%.", "These are the 8 modes with the largest shares of the heat on this mesh of 189 wavevectors, each with its number of equivalent wavevectors, its frequency, speed and lifetime, and their joint share: branch 3 at q = (0, 0, 1/9), ×2, 37 cm⁻¹, 5.6 km/s, 3.2 ps, 4.7%; branch 2 at q = (1/3, 0, 1/9), ×4, 34 cm⁻¹, 2.9 km/s, 3.6 ps, 3.4%; branch 2 at q = (0, 1/7, 1/9), ×4, 28 cm⁻¹, 3.0 km/s, 4.1 ps, 3.0%; branch 2 at q = (1/3, 1/7, 1/9), ×8, 38 cm⁻¹, 2.9 km/s, 1.9 ps, 3.0%; branch 3 at q = (0, 1/7, 1/9), ×4, 45 cm⁻¹, 5.0 km/s, 1.1 ps, 2.4%; branch 3 at q = (0, 1/7, 0), ×2, 29 cm⁻¹, 4.3 km/s, 2.6 ps, 2.3%; branch 3 at q = (1/3, 0, 0), ×2, 40 cm⁻¹, 4.2 km/s, 1.8 ps, 2.3%; branch 5 at q = (1/3, 1/7, 1/9), ×8, 57 cm⁻¹, 4.2 km/s, 0.66 ps, 2.1%. The modes nearest Γ also stand for the longer waves that the mesh misses, so their shares, and those of the lowest frequencies, depend on the mesh. The four-phonon rates are sampled at random, so the lifetime and share of a mode that is scattered mostly that way can be far off.", "It would be 17% higher without four-phonon scattering, the same with one isotope of each element, and the same by relaxation times. Tunnelling between modes gives 59% of it, or 0.39 W/(m K), which is left out of the shares of the heat above. Our own correction for the longest sound waves, which phono3py's mesh samples poorly, gives 6% of the conductivity. In grains of 100 nm, whose walls scatter every phonon, it is 0.66 W/(m K), or 99% as much. That includes 0.39 W/(m K) of tunnelling, which was calculated again with the walls' scattering added to the modes' widths. Of the heat in those grains, tunnelling aside, half is carried below 57 cm⁻¹ and nine tenths below 507, and the lowest three branches carry 54%. With tunnelling, the conductivity within such a grain is 0.53 W/(m K) along a, 0.62 along b and 0.81 along c. Tunnelling isn't calculated again for the mean values without four-phonon scattering and with one isotope of each element, but is held at 0.39 W/(m K).", "By the fitted force constants, the lowest optical mode at Γ is 52 cm⁻¹, moving the atoms mostly along b, with 89% of its kinetic energy on Cl (41% on Cl3 and 25% on Cl1); and the lowest mode of the waves that double the cell, at q = (1/2, 0, 0), is 33 cm⁻¹, moving the atoms mostly along b, with 87% of its kinetic energy on Cl (43% on Cl3 and 22% on Cl1). Under 40 cm⁻¹ the fit can be off by tens of cm⁻¹, and can hide a weak instability. A mode can be low because its atoms are heavy, so these shares needn't show which atom is held most loosely.", "At 600 K its phonons are strongly damped. Heat then also shifts their frequencies, which is left out, and can change the value by a third or more.", "A separate calculation of its harmonic spectrum, by frozen waves, found no imaginary mode at its own wavevectors."]}, "run_times": {"this_property": ["Drawing of randomly displaced supercells: 2 s on 4 vCPUs (AMD EPYC).", "r²SCAN single point, 54 runs: from 6 s (112 atoms, 2 k-points) to 29 s (140 atoms, 6 k-points) on 16 vCPUs (AMD EPYC), summing to 11 min.", "r²SCAN DFPT permittivity and Born charges with their ground state (28 atoms, 16 k-points, further k-points of its own for the field's response): 17 s on 16 vCPUs (AMD EPYC).", "phono3py and FourPhonon, phonon Boltzmann transport with three-phonon scattering and randomly sampled four-phonon processes, after a fit of force constants to given forces (28 atoms, 189 three-phonon q-points): 6.9 min on 16 vCPUs (AMD EPYC).", "Together these used 4.7 vCPU-hours."]}}